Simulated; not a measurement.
{"formula": "Cs5AmO6", "space_group": "C2/m", "property": "magnetic ground state among collinear orders", "method": {"name": "r²SCAN", "program": "dft", "known_error": "On compounds of Ce, Yb and the actinides in our tests, it told rightly whether a magnet has a net moment or is an antiferromagnet in 29 of 41, and gave moments to 30 of 43 that have no magnetic order."}, "notes": ["The moments are spins alone, and a site's is that within a sphere whose radius is about 0.4 of its atom's shortest bond.", "A label such as O1 counts that element's sites, in the structure's order.", "The values with spin–orbit coupling rest on a further run, with no atom moved and the spins started along c. All the others leave it out.", "Nearly all the compounds of Am from which the hull is built are copies of like elements' compounds, so a missing competing phase is likelier than usual.", "A partly filled 5f shell has several states in r²SCAN, and a calculation can end in one that is up to 0.1 eV per atom above the lowest, with another gap and another ranking of the magnetic orders. In our tests against measurement, r²SCAN bound trivalent americium too weakly, by about 0.8 eV for each Am atom, and tetravalent by 0.4. So it can make americium divalent where it really isn't.", "The moments on americium are the spins alone, without the orbital moment, which opposes the spin and is usually as large or larger. The real moments on americium, and their order, may be quite different, or they may vanish.", "r²SCAN puts the filled 5f levels of americium too high and the empty ones too low, so the real gap may be much wider than r²SCAN's, as it was by 1.5 to 2 eV in our tests of three dioxides."], "caution": "Some of these results are doubtful; see the notes after them.", "structure": {"cell": {"a": 7.108, "b": 12.308, "c": 6.861, "beta": 109.79}, "sites": [["Cs", "2a", 0, 0, 0], ["Cs", "4g", 0, 0.335, 0], ["Cs", "4h", 0, 0.1664, 0.5], ["Am", "2d", 0, 0.5, 0.5], ["O", "4i", 0.3304, 0, 0.6898], ["O", "8j", 0.1769, 0.3849, 0.682]], "relaxed_in": "r²SCAN", "starting_structure": "a guess, made by putting other elements into another crystal's structure, with its cell estimated from like compounds, by learned potentials and a fit to DFT's volumes"}, "values": {"magnetic_order": "ferromagnetic", "kind_of_order_is_decided_in_this_method": false, "net_moment_μB_per_formula_unit": 2.0, "magnetisation_T": 0.083, "site_moments_μB": {"Am": 2.48, "O1": -0.12, "O2": -0.14}, "with_spin_orbit": {"sizes_of_spin_moments_μB": {"Am": 0.23}, "net_spin_moment_μB_per_formula_unit": 0.38}, "without_it_on_the_same_k_points": {"sizes_of_spin_moments_μB": {"Am": 2.48}, "net_spin_moment_μB_per_formula_unit": 2.0}, "list_of_orders": [{"order": "parallel spins", "energy_meV_per_magnetic_atom": 0}, {"order": "spins opposed in all of the Am–Am pairs at 6.86 Å and none at 7.11 Å", "energy_meV_per_magnetic_atom": 0.6}, {"order": "spins opposed in none of the Am–Am pairs at 6.86 Å and 2/3 at 7.11 Å", "energy_meV_per_magnetic_atom": 0.9}, {"order": "spins opposed in all of the Am–Am pairs at 6.86 Å and 2/3 at 7.11 Å", "energy_meV_per_magnetic_atom": 1.5}]}, "ground_state": {"method": "r²SCAN", "program": "dft", "energy_above_hull_meV_per_atom": 0}, "notes_on_the_results": {"notes": ["By their coarse meshes of k-points, the list's energies can be several meV off.", "The magnetic order is undecided, since the lowest states are too close to rank with confidence. One of them has opposed spins and no net moment, and the values are for another.", "This is the lowest state found from seven collinear starts. The list's distances and energies, per Am, are from rougher runs with fewer k-points, on the structure relaxed from parallel spins. With the full k-points, and relaxed only where that promised a gain, the best other state lies 0.6 meV per Am higher. The gap depends on the order: in r²SCAN and on the same k-points, another state, with opposed spins and no net moment, has a gap that is 0.08 eV wider. The list leaves out the state without moments, which lies at +265."]}}